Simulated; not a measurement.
{"what": "Modifying a surface, as before an etch: added HF, on GaN(10-10), with one NH₂ on each top Ga and one H on each top N", "coverage": "4 HF molecules in the cell, which is 4.1 per nm², or 2/3 for each (1×1) cell of the unreconstructed face", "series": "The coverage changes, through 1, 2, 4, 6 and 8 in the cell.", "method": "Plane-wave PAW DFT in our DFT code, with a smooth cutoff centred on 570 eV, a Γ-centred 2×2 mesh, a dipole correction, and Gaussian smearing of 0.02 eV, extrapolated to zero. Slabs and gases were relaxed in r²SCAN+rVV10. RPBE, rev-vdW-DF2 and HSE06 are single points on the r²SCAN+rVV10 structures and lattice, and of those only rev-vdW-DF2 has dispersion. The cell keeps the untreated lattice, so a modified layer can be strained. Energies have no zero-point, thermal or spin–orbit terms, and none is a barrier. Each slab's energy had a search for lower electronic states, spin-polarised ones included (a lighter one in HSE06). Each gas is the lowest of a few shapes, in each functional's own lowest spin, which needn't be the measured ground state.", "starting_surface": "Ga₄₈H₃₆N₆₀, over 98.6 Å². The slab was cut from the bulk crystal, with 4 bilayers and the same ending on its back. That and the lowest 2 bilayers are held. The best arrangements from annealing with the learned potential PET-MAD-S were at most 0.01 eV lower in DFT.", "search": "Basin hopping with short anneals, on the learned potentials PET-MAD-XS and PET-MAD-S (1.6), which have no spin, tried 9,156 structures, with the added atoms on the surface, in its bonds and beneath it. The lowest structures on like materials, at a neighbouring coverage (after a further search) and with other added elements were also tried here, first on a learned potential. The surface's own atoms could move, but none was added or lost. A structure didn't count if a molecule had come off (but for a hydride that hydrogen bonds hold), if two like added atoms had bonded, if one lay among the held atoms, or if it stood over 6 Å above the starting top. DFT calculated 16 of them and relaxed 12, with PET-MAD-S choosing the optimiser's steps. The lowest in this cell needn't be the real surface's form, nor one that it can reach.", "known_errors": "This surface's values haven't been checked against measurements. On elemental metals, r²SCAN+rVV10 overbound 14 measured adatoms by a mean 12% of their bonds (0.41 eV), and RPBE erred by 5%. Against nine measured enthalpies of reactions among main-group gases, the bare electronic energies were off by a mean 2% (0.16 eV) in r²SCAN+rVV10, 8% in RPBE, 5% in rev-vdW-DF2 and 2% in HSE06. Against four of tungsten's fluorides, which also lack spin–orbit coupling, r²SCAN+rVV10 overbound by a mean 7% (0.9 eV). Removal energies haven't been checked against measurements, and aren't etch rates. They can jump by several eV between coverages, with how well the hole heals. Of about 1,600 whose remaining atoms another calculation also reached, a fifth were over 10% lower with the rest in its lowest known form. RPBE's removal energies can be far below the others'. In one test each on Si, TiN and HfO₂, relaxing the slabs in RPBE at its own volume raised them by 1, 5 and 19% (up to 0.65 eV), which closed under a fifth of that difference. A second search, twice as hard and from another seed, ended over 0.05 eV a cell above or below the first in 3 of 78 plain overlayers, and in 33 of 76 rebuilt layers. Those 33 differed by a median 3% of the mean reaction energy (0.04 eV), and four by over 10%. On the same structures and one k-point, VASP differed from our DFT code by a mean 0.7% in both 173 reaction energies (0.01 eV) and 100 removal energies (0.03 eV).", "lowest_structure_in_r²SCAN+rVV10": "The added atoms lie on the surface, and break none of its back bonds. Still whole: 0 of the 4 HF. Formed, and still on the surface: 4 NH₃ (1 bonded to an atom of the surface).", "reaction_energies_eV (negative is downhill)": [{"reaction": "HF(g) → HF(surface, split or whole)", "mean_from_the_starting_surface": {"r²SCAN+rVV10": -1.42, "RPBE": -0.95, "rev-vdW-DF2": -1.26, "HSE06": -1.15}, "methods_on_its_sign": "they agree", "mean_from_2_to_4_in_the_cell": {"r²SCAN+rVV10": -1.37, "RPBE": -0.71, "rev-vdW-DF2": -1.17, "HSE06": -1.03}}], "taking_off_an_atom": {"about": "The energy to take one atom of the surface into the gas, alone or with ligands from within 5 Å. PET-MAD-S ranked up to 12 unlike atoms that have enough within that reach, mostly with only their own and the nearest others, and DFT relaxed what the easiest of those left behind. That had no further search, so each value is an upper bound on its reaction's energy in this cell. A lone atom was taken from a modified site. Bonds and moves are net changes, since a like atom can drop into the hole. Only these products were tried.", "from_this_surface": [{"leaves_as": "GaF₃(g)", "its_unpaired_electrons_in_r²SCAN+rVV10": 0, "energy_eV": {"r²SCAN+rVV10": 5.69, "RPBE": 3.51, "rev-vdW-DF2": 5.03, "HSE06": 4.71}, "methods_on_the_sign": "they agree", "bonds_cut": {"Ga–N": 4, "Ga–F": 4}, "net_bonds_gained_by_the_rest": {"Ga–N": 2}, "its_ligands": "It had none of its 3 ligands, and took 3 from other atoms.", "atoms_tried": 4, "largest_move_of_the_rest_Å": 3.96}, {"leaves_as": "NH₃(g)", "its_unpaired_electrons_in_r²SCAN+rVV10": 0, "energy_eV": {"r²SCAN+rVV10": 0.62, "RPBE": 0.02, "rev-vdW-DF2": 0.53, "HSE06": 0.33}, "methods_on_the_sign": "too near zero to tell", "its_ligands": "It had 3 of its 3 ligands already.", "atoms_tried": 11, "largest_move_of_the_rest_Å": 0.45}]}, "the_modified_layer": {"about": "All in r²SCAN+rVV10, as means over each group. For the surface's own atoms, two numbers are the values before and after the modification. Bonds are judged by distance. A back bond joins two of the starting surface's atoms, other than H and terminal groups, and counts as broken once it's 25% longer or another atom has gone into it. ICOHP (more negative for a stronger covalent bond, and not a bond energy) and the bond order ICOBI come from our DFT code's own, still provisional projection, and compare only between bonds of the same elements. Bader's charges are left out where their basins are in doubt. Löwdin's depend on the projection, and show only trends.", "added_atoms": [{"atoms": "3 F, bonded to 1 Ga", "height_over_those_Å": 1.58, "Bader_charge_e": -0.79, "Löwdin_charge_e": -0.53, "F–Ga": {"length_Å": 1.844, "range_Å": [1.82, 1.87], "ICOHP_eV": -5.91, "ICOBI": 0.52}}, {"atoms": "1 F, bonded to 2 Ga", "height_over_those_Å": 1.31, "Bader_charge_e": -0.8, "Löwdin_charge_e": -0.52, "F–Ga": {"length_Å": 2.029, "range_Å": [2.0, 2.06], "ICOHP_eV": -3.6, "ICOBI": 0.31}}, {"atoms": "4 H, bonded to 1 N", "height_over_those_Å": 0.8, "Bader_charge_e": 0.38, "Löwdin_charge_e": 0.33, "H–N": {"length_Å": 1.017, "ICOHP_eV": -8.8, "ICOBI": 0.88}}], "lowest_and_highest_added_atom_over_the_starting_top_Å": [-1.07, 1.62], "mean_distance_to_the_nearest_like_added_atom_Å": {"H": 3.54, "F": 3.0}, "the_surface's_atoms": [{"atoms": "1 Ga, bonded to 1 F of the added atoms", "rise_Å": -0.13, "Bader_charge_e": [1.69, 1.78], "change_of_Löwdin_charge_e": 0.12, "back_bonds_an_atom": {"before": 3.0, "kept": 3.0}, "kept_back_bonds": {"to": "N", "length_Å": [1.954, 1.92], "ICOHP_eV": [-5.46, -5.85], "ICOBI": [0.643, 0.677]}}, {"atoms": "2 Ga, bonded to 2 F of the added atoms", "rise_Å": 0.1, "Bader_charge_e": [1.69, 1.86], "change_of_Löwdin_charge_e": 0.16, "back_bonds_an_atom": {"before": 3.0, "kept": 3.0}, "kept_back_bonds": {"to": "N", "length_Å": [1.954, 1.986], "ICOHP_eV": [-5.46, -5.14], "ICOBI": [0.643, 0.595]}}, {"atoms": "4 N, bonded to 1 H of the added atoms", "rise_Å": 0.86, "Bader_charge_e": [-1.31, -1.18], "change_of_Löwdin_charge_e": 0.1}], "broken_back_bonds_in_the_cell": 0, "held_by_hydrogen_bonds_alone": {"NH₃": 3}}, "levels_eV": {"about": "The edges are the highest filled and lowest empty levels on the mesh, from the vacuum over the top face. The whole slab's are often states of its untreated back, so the upper half's take only levels with a third or more of their weight above about the starting slab's middle, and can jump by 1 eV or more as a level crosses that share. They are a thin slab's, which may be surface states, and aren't the bulk's ionisation energy or electron affinity.", "edges": {"r²SCAN+rVV10": {"before": {"whole_slab": [-5.07, -2.49], "upper_half": [-5.35, -2.49]}, "after": {"whole_slab": [-4.86, -2.28], "upper_half": [-5.21, -2.28]}}, "HSE06": {"before": {"whole_slab": [-5.7, -2.14], "upper_half": [-5.94, -2.14]}, "after": {"whole_slab": [-5.51, -1.94], "upper_half": [-5.78, -1.94]}}}, "rise_of_the_vacuum_level_over_the_held_atoms'_potential": {"r²SCAN+rVV10": -0.21, "RPBE": -0.21, "rev-vdW-DF2": -0.2, "HSE06": -0.2}}, "other_structures": {"others_that_r²SCAN+rVV10_relaxed_to_within_0.01_to_0.2_eV_a_cell": 3, "some_with_other_sites_or_bonds (which needn't be the next lowest)": [{"r²SCAN+rVV10_energy_above_this_one_eV_a_cell": 0.23, "added_atoms": "4 H bonded to 1 N; 2 F bonded to 1 Ga; 2 F held by hydrogen bonds alone. Broken bonds of the surface's own: 0."}, {"r²SCAN+rVV10_energy_above_this_one_eV_a_cell": 0.47, "added_atoms": "4 F bonded to 1 Ga; 4 H bonded to 1 N. Broken bonds of the surface's own: 2."}]}, "structure": {"about": "Relaxed in r²SCAN+rVV10, in Cartesian Å, and without its 96 deepest atoms.", "cell": [[10.845, 0.0, 0.0], [-4.937, 9.095, 0.0], [0.0, 0.0, 34.0]], "added": ["H -1.84 4.18 17.68", "H -4.44 8.90 17.36", "H 5.82 3.08 17.24", "H 1.26 3.00 15.70", "F 6.63 6.04 15.26", "F 0.85 8.56 15.17", "F 2.92 3.43 15.16", "F 4.14 5.64 15.00"], "others": ["N -1.90 4.12 16.67", "H 7.99 3.88 16.45", "H 5.88 4.51 16.43", "N -4.65 8.85 16.37", "N 5.71 3.52 16.33", "H -1.78 5.08 16.31", "H 5.19 9.03 16.26", "H 4.72 3.47 16.09", "H 6.34 7.88 16.09", "H 8.53 1.67 16.00", "H -2.40 7.06 16.00", "H -0.42 3.12 15.95", "H 0.33 1.63 15.67", "H 7.61 0.39 15.64", "H -0.88 7.58 15.62", "N 0.34 2.64 15.43", "N 8.46 0.88 15.37", "N -1.66 7.00 15.31", "H 1.54 0.39 14.48", "H 7.04 3.44 14.46", "H 4.37 1.98 14.44", "H 1.85 6.61 14.43", "H 4.59 8.13 14.40", "H -0.94 5.13 14.39", "Ga 3.04 4.59 13.69", "Ga 5.67 6.06 13.69", "Ga -2.29 7.52 13.61", "Ga 8.22 1.48 13.59", "N 1.72 0.17 13.50", "Ga 0.17 3.05 13.50", "N 7.30 3.20 13.49", "N 2.00 6.24 13.48", "N 4.52 1.67 13.48", "N 4.82 7.79 13.47", "Ga 0.50 9.07 13.46", "N -0.77 4.73 13.46", "N 7.41 6.27 12.65", "N 1.88 3.27 12.65", "N -0.93 1.72 12.64", "Ga 2.78 1.55 12.63", "N 4.68 4.72 12.63", "Ga 8.33 4.58 12.62", "Ga 0.00 0.02 12.61", "N 7.14 0.19 12.61", "N -0.62 7.77 12.60", "Ga 3.10 7.58 12.60", "Ga 5.59 3.04 12.60", "Ga 0.31 6.08 12.58"]}, "second_code": {"method": "r²SCAN+rVV10 single points on the same structures, in our DFT code and in VASP (600 eV), in eV. Both use one k-point, so they compare the codes and aren't converged values.", "HF(g) → HF(surface, split or whole)": {"our DFT code": -1.42, "VASP": -1.41}, "taking off GaF₃(g)": {"our DFT code": 5.68, "VASP": 5.74}}, "run_times": ["r²SCAN+rVV10 relaxation of the starting surface in our DFT code, with other functionals' single points (144 atoms): 1,325 s on 16 vCPUs (Intel Xeon).", "r²SCAN+rVV10 relaxations of a gas in our DFT code, with other functionals' single points, 3 runs (2 to 4 atoms): 56 to 1,851 s each on 8 vCPUs (AMD EPYC, Intel Xeon).", "relaxations with the treatment undone, on the learned potential PET-MAD-S (1.6): 36 s on 16 vCPUs (AMD EPYC 9755).", "HSE06 single points in our DFT code, from r²SCAN+rVV10's states, 2 runs (144 to 152 atoms): 49 to 121 s each on one H100.", "basin hopping on the learned potentials PET-MAD-XS and PET-MAD-S (1.6), 4 runs (152 atoms): 3,471 to 6,735 s each on 16 vCPUs (AMD EPYC, Intel Xeon).", "r²SCAN+rVV10 relaxations of a coverage's candidates in our DFT code, with other functionals' single points (152 atoms): 4,247 s on 16 vCPUs (Intel Xeon).", "relaxations with a learned potential, and not DFT, 3 runs (152 atoms): 2 to 4 s each on one shared H100.", "r²SCAN+rVV10 relaxations of the surfaces that products leave behind, in our DFT code, with other functionals' single points (148 atoms): 1,892 s on 16 vCPUs (AMD EPYC).", "single point with r²SCAN+rVV10 in our DFT code, 3 runs (144 to 152 atoms): 40 to 74 s each on 16 vCPUs (AMD EPYC, Intel Xeon)."]}